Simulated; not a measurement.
{"formula": "PdPtTeO6", "space_group": "P-31c", "property": "orbital make-up of the electronic states", "method": {"name": "r²SCAN, with Löwdin's projections of the states", "program": "our DFT code", "known_error": "In our tests on 61 crystals, our DFT code and VASP agreed within 0.05 eV on a centre and 1 point on a share nine times in ten, but another choice of orbitals often changes a share by 10 to 60% of itself, and typically moves a centre by 0.1 eV, or by 0.3 for an early metal's d and 0.7 for a metal's p."}, "notes": ["Our DFT code projects the states on free atoms' orbitals, made orthogonal by Löwdin's method, and our own script averages over energy, so counts and shares are approximate.", "A shell's centre is the mean energy of the middle 80% of its filled states, over all its element's atoms, and its marks are the means around their 10% and 90% points. Its count includes its share of the bonds, so a formally empty shell has one too.", "What a shell has below the lowest energy that is counted, as in the 2s bands of N, O and F, is left out, so its count can be short.", "Energies are from the valence-band top, and states are counted down to −12 eV, or −17 for Te 5s. A shell may have gaps between its marks, so its centre is a mean and needn't be a level. Weight in a distant band can pull a mark far out, and the centre too.", "The shares of the highest filled and the lowest empty state are means over any states that are degenerate with them. Those within 0.3 eV can differ, since a flatter band nearby can outweigh that state.", "The rest of the states lies in shells that aren't named, such as most elements' outer s, or in no orbital, as between the atoms. Most metals' empty p shells aren't projected on, so their neighbours' counts and shares take in part of that weight.", "These states are calculated without spin–orbit coupling, which would split Pt 5d and Te 5p.", "The remaining notes are on the crystal's structure and ground state.", "r²SCAN can choose the wrong magnetic order, or give one to a crystal that really has none."], "caution": "The crystal's structure or ground state is in some doubt; see the notes after the results.", "values": {"filled_shells": {"Pd 4d": {"electrons_per_atom": 8.4, "centre_eV": -2.01, "lower_mark_eV": -5.0, "upper_mark_eV": -0.4}, "Pt 5d": {"electrons_per_atom": 7.6, "centre_eV": -3.89, "lower_mark_eV": -7.2, "upper_mark_eV": -0.6}, "Te 5s": {"electrons_per_atom": 0.8, "centre_eV": -10.27, "lower_mark_eV": -10.8, "upper_mark_eV": -4.4}, "Te 5p": {"electrons_per_atom": 1.3, "centre_eV": -6.45, "lower_mark_eV": -7.5, "upper_mark_eV": -2.7}, "O 2p": {"electrons_per_atom": 4.9, "centre_eV": -3.87, "lower_mark_eV": -7.1, "upper_mark_eV": -0.9}}, "shares_within_0.3_eV_of_the_valence_band_top_percent": {"O 2p": 47, "Pd 4d": 29, "Pt 5d": 17, "Te 5p": 1, "the rest": 5}, "shares_within_0.3_eV_of_the_conduction_band_bottom_percent": {"Pd 4d": 53, "O 2p": 21, "Pt 5d": 12, "Te 5s": 3, "Te 5p": 2, "the rest": 10}, "shares_of_the_highest_filled_state_percent": {"O 2p": 49, "Pd 4d": 23, "Pt 5d": 22, "Te 5p": 1, "the rest": 5}, "shares_of_the_lowest_empty_state_percent": {"Pd 4d": 53, "O 2p": 19, "Pt 5d": 13, "Te 5s": 4, "Te 5p": 2, "the rest": 11}}, "structure": {"cell": {"a": 5.194, "c": 9.192}, "sites": [["Pd", "2b", 0, 0, 0], ["Pt", "2c", "1/3", "2/3", 0.25], ["Te", "2d", "2/3", "1/3", 0.25], ["O", "12i", 0.008, 0.3622, 0.6345]], "relaxed_in": "r²SCAN", "starting_structure": "a calculated one from the Alexandria database"}, "ground_state": {"method": "r²SCAN", "program": "our DFT code", "energy_above_hull_meV_per_atom": 16, "magnetic_order": "antiferromagnetic"}, "notes_on_the_results": {"notes": ["The remaining notes are on the crystal's structure and ground state.", "Without a U, the gap in r²SCAN of a compound with moments on an open d shell can be several times too narrow."]}, "run_times": {"this_property": ["Our DFT code, r²SCAN single point with density of states (18 atoms, 108 k-points, 1,014-point k-mesh for the density of states, spin-polarised): 46 s on 16 vCPUs (AMD EPYC)."]}}